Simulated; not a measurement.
{"material": "Ir(111) on NaCl(110) (rock salt structure)", "family": "metal films on oxides and halides", "design": {"metal": "Ir(111)", "substrate": "NaCl(110)"}, "interface": "Ir(111) on NaCl(110) (rock salt structure)", "metal_structure": "fcc", "model": "A clean film on a clean face, at 0 K. It is strained to a common cell with at least six of its atoms to a layer, and never to a smaller one or a multiple of that, even where the two lattices match, so it usually meets the face at many different sites. The work of adhesion is the work to part them, or twice the metal's surface energy if that is less. The contact angle follows from it by the Young–Dupré equation.", "method": "r²SCAN+rVV10 with PAW at 450 eV, in the DFT code. The learned potential PET-MAD searched for the face's reconstruction and the film's placing, and DFT relaxed the lowest that it found, with the ceramic's lower half held and the film's outer layers rigid. There is no dipole correction. Each material's crystal and surface energy, and an insulator's band edges, were calculated once beforehand, and aren't among this design's timed runs.", "check_against_measurements": {"summary": "The work of adhesion was compared with published wetting, mostly read at second hand (Harding 1970, Ogino 1973, Li 1992, Gladkikh 2015, and others). Nearly all is of liquid drops, whose works were divided by 0.78, the median ratio of the liquids' measured tensions to the calculated surface energies. On 46 pairs, changes were 0.73 J/m² off, against 0.84 for predicting none, but changes of substrate alone were no better than predicting none, and Fe, Co and Ni on silica came out about 1 J/m² too low. So the least change is supported only for a change of metal. A single contact angle, fitted to all pairs, does better, at 0.60. Pairs that reacted in the laboratory were left out, though some are allowed here, such as Ti on MgO. The angle was not scored, and the height and the barrier are unchecked. Three pairs that were found later, on Y₂O₃ and BaTiO₃, were missed by 0.4 to 0.6 J/m², and leave those figures nearly as they are. Only 16 of the listed crystals were compared, so the rest are unchecked, as are films of Sb, Bi and compounds.", "properties": {"work of adhesion": {"bar": "missed, with an error in a change of 0.73 J/m² where at most 0.45 was allowed, and 73% of signs right where 80% were needed", "least_change_taken_as_resolved": "0.8 J/m²"}}, "failed": {"a work of adhesion's change between two substrates": "an error in a change of 0.68 J/m², against a bar of 0.45 and 0.60 for predicting no change"}}, "work_of_adhesion_J_per_m2": 0.63, "work_to_part_J_per_m2": 0.63, "work_to_part_before_sides_relax_J_per_m2": 0.7, "work_to_part_by_PET_MAD_J_per_m2": 0.39, "given_back_as_sides_relax_J_per_m2": {"film": 0.03, "ceramic": 0.03}, "contact_angle_degrees": 142, "metal_surface_energy_J_per_m2": 2.91, "ceramic_surface_energy_mean_of_both_faces_J_per_m2": 0.47, "first_layer_above_highest_ceramic_atom_angstrom": 2.64, "first_layer_to_nearest_ceramic_atom": {"Ir–Na": {"least_angstrom": 2.96, "mean_angstrom": 3.4, "film_atoms": 20, "film_atoms_near_the_least": 9, "near_means_within_angstrom": 0.35}, "Ir–Cl": {"least_angstrom": 2.6, "mean_angstrom": 3.35, "film_atoms": 20, "film_atoms_near_the_least": 4, "near_means_within_angstrom": 0.35}}, "in_the_top_angstrom_of_a_cell_of_the_bare_face": "1 Cl and 1 Na", "area_angstrom2": 131.5, "film_principal_strains": [0.0267, 0.0059], "angle_as_laid_between_film_shortest_in_plane_bond_and_face_shortest_repeat_degrees": 5.8, "k_mesh": [3, 2, 1], "electron_barrier_with_HSE06_edges_eV": 3.11, "ceramic_HSE06_gap_on_its_mesh_eV": 6.65, "barrier_range_over_the_middle_atoms_eV": 0.25, "barrier_definition": "The bulk's HSE06 conduction edge, lined up on the electrostatic potential at the slab's middle atoms, less the slab's r²SCAN+rVV10 Fermi level. The range is the span of those atoms' line-ups. That span is between single sites of a thin, relaxed slab, and isn't the mean's error. In 173 test designs the innermost atoms alone moved the mean by at most about 0.25 eV.", "bulk_HSE06_and_r2SCAN_edges_seconds_on_16_CPUs": 3, "structure_relaxed_by_PET_MAD": {"cell_angstrom": [[7.873, 5.567, 0.0], [-7.873, 11.134, 0.0], [0.0, 0.0, 28.253]], "elements": ["Na", "Na", "Na", "Na", "Na", "Na", "Cl", "Cl", "Cl", "Cl", "Cl", "Cl", "Na", "Na", "Na", "Na", "Na", "Na", "Cl", "Cl", "Cl", "Cl", "Cl", "Cl", "Na", "Na", "Na", "Na", "Na", "Na", "Cl", "Cl", "Cl", "Cl", "Cl", "Cl", "Na", "Na", "Na", "Na", "Na", "Na", "Cl", "Cl", "Cl", "Cl", "Cl", "Cl", "Na", "Na", "Na", "Na", "Na", "Na", "Cl", "Cl", "Cl", "Cl", "Cl", "Cl", "Ir", "Ir", "Ir", "Ir", "Ir", "Ir", "Ir", "Ir", "Ir", "Ir", "Ir", "Ir", "Ir", "Ir", "Ir", "Ir", "Ir", "Ir", "Ir", "Ir", "Ir", "Ir", "Ir", "Ir", "Ir", "Ir", "Ir", "Ir", "Ir", "Ir", "Ir", "Ir", "Ir", "Ir", "Ir", "Ir", "Ir", "Ir", "Ir", "Ir", "Ir", "Ir", "Ir", "Ir", "Ir", "Ir", "Ir", "Ir", "Ir", "Ir", "Ir", "Ir", "Ir", "Ir", "Ir", "Ir", "Ir", "Ir", "Ir", "Ir", "Ir", "Ir", "Ir", "Ir", "Ir", "Ir", "Ir", "Ir", "Ir", "Ir", "Ir", "Ir", "Ir", "Ir", "Ir", "Ir", "Ir", "Ir", "Ir", "Ir"], "positions_angstrom": [[-1.974, 8.356, 5.679], [-1.974, 13.923, 5.679], [1.963, 2.788, 5.679], [1.963, 8.356, 5.679], [1.963, 13.923, 5.679], [5.9, 8.356, 5.679], [-1.961, 5.567, 5.5], [-1.961, 11.134, 5.5], [-5.898, 11.134, 5.5], [1.975, 5.567, 5.5], [1.975, 11.134, 5.5], [5.912, 5.567, 5.5], [-3.927, 5.57, 7.423], [-3.927, 11.137, 7.423], [-7.864, 11.137, 7.423], [0.01, 5.57, 7.423], [0.01, 11.137, 7.423], [3.946, 5.57, 7.423], [-3.937, 8.351, 7.505], [3.936, 2.784, 7.505], [-0.0, 2.784, 7.505], [-0.0, 8.351, 7.505], [-0.0, 13.918, 7.505], [3.936, 8.351, 7.505], [-1.968, 8.351, 9.481], [-1.968, 13.918, 9.481], [1.968, 2.784, 9.481], [1.968, 8.351, 9.481], [-5.905, 8.351, 9.481], [-1.968, 2.784, 9.481], [-1.968, 5.567, 9.481], [-1.968, 11.134, 9.481], [-5.905, 11.134, 9.481], [1.968, 5.567, 9.481], [1.968, 11.134, 9.481], [5.905, 5.567, 9.481], [3.949, 11.12, 11.458], [-3.926, 11.138, 11.45], [7.91, 5.579, 11.418], [0.002, 5.56, 11.416], [0.013, 11.131, 11.394], [3.955, 5.565, 11.543], [-3.937, 8.34, 11.488], [3.94, 2.83, 11.533], [0.009, 2.786, 11.439], [-0.002, 8.3, 11.462], [0.012, 13.963, 11.47], [3.95, 8.305, 11.527], [-1.961, 8.306, 13.405], [-1.907, 13.745, 13.394], [1.909, 2.838, 13.395], [1.904, 8.493, 13.396], [-5.906, 8.381, 13.409], [-1.902, 2.737, 13.379], [-1.831, 5.432, 13.589], [-1.945, 11.032, 13.244], [-5.945, 11.276, 13.59], [1.779, 5.576, 13.598], [1.98, 11.204, 13.284], [6.223, 5.594, 13.618], [7.183, 17.834, 16.23], [3.27, 15.033, 16.231], [0.465, 14.726, 16.222], [5.588, 20.035, 16.258], [4.432, 17.555, 16.228], [1.686, 17.266, 16.091], [-1.11, 16.979, 16.105], [4.031, 22.274, 16.24], [2.885, 19.777, 16.234], [0.081, 19.482, 16.189], [-2.696, 19.212, 16.243], [2.474, 24.525, 16.253], [1.297, 22.013, 16.102], [-1.473, 21.75, 16.086], [-4.238, 21.436, 16.229], [8.743, 15.592, 16.23], [-0.296, 24.252, 16.22], [4.796, 12.828, 16.235], [2.066, 12.544, 16.223], [6.005, 15.331, 16.221], [8.631, 17.187, 18.398], [4.705, 14.404, 18.384], [1.938, 14.117, 18.375], [7.058, 19.411, 18.398], [5.873, 16.91, 18.4], [3.109, 16.628, 18.381], [0.354, 16.373, 18.332], [5.482, 21.643, 18.397], [4.299, 19.125, 18.406], [1.538, 18.834, 18.344], [-1.208, 18.567, 18.362], [3.908, 23.858, 18.414], [2.71, 21.356, 18.386], [-0.028, 21.112, 18.296], [-2.765, 20.814, 18.372], [2.335, 26.092, 18.398], [1.149, 23.58, 18.385], [-1.602, 23.307, 18.378], [3.516, 11.891, 18.4], [7.455, 14.687, 18.378], [2.21, 10.973, 20.54], [6.147, 13.757, 20.54], [3.391, 13.478, 20.54], [0.635, 13.2, 20.54], [7.328, 16.262, 20.54], [4.572, 15.984, 20.54], [1.816, 15.705, 20.54], [-0.939, 15.427, 20.54], [5.753, 18.489, 20.54], [2.997, 18.21, 20.54], [0.242, 17.932, 20.54], [-2.514, 17.654, 20.54], [4.178, 20.716, 20.54], [1.423, 20.437, 20.54], [-1.333, 20.159, 20.54], [-4.088, 19.881, 20.54], [2.604, 22.943, 20.54], [-0.152, 22.664, 20.54], [-2.908, 22.386, 20.54], [1.029, 25.17, 20.54], [7.196, 17.839, 22.753], [3.26, 15.056, 22.753], [0.504, 14.777, 22.753], [5.622, 20.066, 22.753], [4.441, 17.561, 22.753], [1.685, 17.283, 22.753], [-1.07, 17.004, 22.753], [4.047, 22.293, 22.753], [2.866, 19.788, 22.753], [0.11, 19.51, 22.753], [-2.645, 19.231, 22.753], [2.472, 24.52, 22.753], [1.292, 22.015, 22.753], [-1.464, 21.736, 22.753], [-4.22, 21.458, 22.753], [8.771, 15.612, 22.753], [-0.283, 24.242, 22.753], [4.834, 12.829, 22.753], [2.079, 12.55, 22.753], [6.015, 15.334, 22.753]]}, "structure_relaxed_by_DFT": {"cell_angstrom": [[7.873, 5.567, 0.0], [-7.873, 11.134, 0.0], [0.0, 0.0, 28.253]], "elements": ["Na", "Na", "Na", "Na", "Na", "Na", "Cl", "Cl", "Cl", "Cl", "Cl", "Cl", "Na", "Na", "Na", "Na", "Na", "Na", "Cl", "Cl", "Cl", "Cl", "Cl", "Cl", "Na", "Na", "Na", "Na", "Na", "Na", "Cl", "Cl", "Cl", "Cl", "Cl", "Cl", "Na", "Na", "Na", "Na", "Na", "Na", "Cl", "Cl", "Cl", "Cl", "Cl", "Cl", "Na", "Na", "Na", "Na", "Na", "Na", "Cl", "Cl", "Cl", "Cl", "Cl", "Cl", "Ir", "Ir", "Ir", "Ir", "Ir", "Ir", "Ir", "Ir", "Ir", "Ir", "Ir", "Ir", "Ir", "Ir", "Ir", "Ir", "Ir", "Ir", "Ir", "Ir", "Ir", "Ir", "Ir", "Ir", "Ir", "Ir", "Ir", "Ir", "Ir", "Ir", "Ir", "Ir", "Ir", "Ir", "Ir", "Ir", "Ir", "Ir", "Ir", "Ir", "Ir", "Ir", "Ir", "Ir", "Ir", "Ir", "Ir", "Ir", "Ir", "Ir", "Ir", "Ir", "Ir", "Ir", "Ir", "Ir", "Ir", "Ir", "Ir", "Ir", "Ir", "Ir", "Ir", "Ir", "Ir", "Ir", "Ir", "Ir", "Ir", "Ir", "Ir", "Ir", "Ir", "Ir", "Ir", "Ir", "Ir", "Ir", "Ir", "Ir"], "positions_angstrom": [[-1.974, 8.356, 5.679], [-1.974, 13.923, 5.679], [1.963, 2.788, 5.679], [1.963, 8.356, 5.679], [1.963, 13.923, 5.679], [5.9, 8.356, 5.679], [-1.961, 5.567, 5.5], [-1.961, 11.134, 5.5], [-5.898, 11.134, 5.5], [1.975, 5.567, 5.5], [1.975, 11.134, 5.5], [5.912, 5.567, 5.5], [-3.927, 5.57, 7.423], [-3.927, 11.137, 7.423], [-7.864, 11.137, 7.423], [0.01, 5.57, 7.423], [0.01, 11.137, 7.423], [3.946, 5.57, 7.423], [-3.937, 8.351, 7.505], [3.936, 2.784, 7.505], [-0.0, 2.784, 7.505], [-0.0, 8.351, 7.505], [-0.0, 13.918, 7.505], [3.936, 8.351, 7.505], [-1.968, 8.351, 9.481], [-1.968, 13.918, 9.481], [1.968, 2.784, 9.481], [1.968, 8.351, 9.481], [-5.905, 8.351, 9.481], [-1.968, 2.784, 9.481], [-1.968, 5.567, 9.481], [-1.968, 11.134, 9.481], [-5.905, 11.134, 9.481], [1.968, 5.567, 9.481], [1.968, 11.134, 9.481], [5.905, 5.567, 9.481], [3.954, 11.124, 11.484], [-3.94, 11.145, 11.48], [7.906, 5.581, 11.437], [-0.004, 5.559, 11.435], [0.003, 11.135, 11.431], [3.955, 5.57, 11.571], [-3.934, 8.35, 11.468], [3.933, 2.823, 11.497], [0.01, 2.786, 11.415], [-0.003, 8.316, 11.439], [0.013, 13.956, 11.443], [3.952, 8.317, 11.5], [-1.952, 8.302, 13.37], [-1.913, 13.798, 13.351], [1.907, 2.844, 13.369], [1.92, 8.465, 13.355], [-5.905, 8.4, 13.376], [-1.886, 2.741, 13.359], [-1.84, 5.444, 13.527], [-1.963, 11.051, 13.297], [-5.958, 11.278, 13.533], [1.778, 5.569, 13.53], [1.97, 11.209, 13.293], [6.164, 5.581, 13.531], [7.179, 17.835, 16.193], [3.248, 15.025, 16.185], [0.462, 14.73, 16.177], [5.583, 20.034, 16.208], [4.425, 17.564, 16.19], [1.68, 17.263, 16.088], [-1.126, 16.979, 16.102], [4.021, 22.288, 16.202], [2.874, 19.777, 16.19], [0.078, 19.492, 16.155], [-2.701, 19.219, 16.197], [2.469, 24.53, 16.206], [1.294, 22.016, 16.093], [-1.507, 21.739, 16.086], [-4.258, 21.44, 16.192], [8.738, 15.597, 16.184], [-0.298, 24.26, 16.178], [4.792, 12.836, 16.189], [2.059, 12.537, 16.18], [5.988, 15.33, 16.172], [8.624, 17.184, 18.343], [4.693, 14.401, 18.328], [1.926, 14.115, 18.322], [7.049, 19.406, 18.338], [5.869, 16.907, 18.348], [3.106, 16.629, 18.321], [0.353, 16.363, 18.284], [5.481, 21.646, 18.34], [4.286, 19.117, 18.344], [1.525, 18.832, 18.289], [-1.214, 18.564, 18.303], [3.899, 23.851, 18.351], [2.707, 21.361, 18.329], [-0.035, 21.096, 18.258], [-2.774, 20.814, 18.319], [2.326, 26.093, 18.347], [1.138, 23.571, 18.32], [-1.605, 23.301, 18.316], [3.512, 11.891, 18.341], [7.442, 14.678, 18.322], [2.202, 10.971, 20.48], [6.138, 13.755, 20.48], [3.383, 13.476, 20.48], [0.627, 13.198, 20.48], [7.319, 16.26, 20.48], [4.564, 15.982, 20.48], [1.808, 15.703, 20.48], [-0.947, 15.425, 20.48], [5.745, 18.487, 20.48], [2.989, 18.208, 20.48], [0.234, 17.93, 20.48], [-2.522, 17.652, 20.48], [4.17, 20.714, 20.48], [1.414, 20.435, 20.48], [-1.341, 20.157, 20.48], [-4.097, 19.879, 20.48], [2.596, 22.94, 20.48], [-0.16, 22.662, 20.48], [-2.916, 22.384, 20.48], [1.021, 25.167, 20.48], [7.188, 17.837, 22.694], [3.252, 15.054, 22.694], [0.496, 14.775, 22.694], [5.614, 20.064, 22.694], [4.432, 17.559, 22.694], [1.677, 17.28, 22.694], [-1.079, 17.002, 22.694], [4.039, 22.291, 22.694], [2.858, 19.786, 22.694], [0.102, 19.507, 22.694], [-2.653, 19.229, 22.694], [2.464, 24.518, 22.694], [1.283, 22.013, 22.694], [-1.472, 21.734, 22.694], [-4.228, 21.456, 22.694], [8.763, 15.61, 22.694], [-0.291, 24.24, 22.694], [4.826, 12.827, 22.694], [2.071, 12.548, 22.694], [6.007, 15.332, 22.694]]}, "run_times": ["search of a film's placings with PET-MAD (140 atoms): 158 s on 16 vCPUs (AMD EPYC).", "r²SCAN+rVV10 relaxation of a slab, 5 runs (60 to 140 atoms): 35 to 486 s each on 16 vCPUs (AMD EPYC).", "r²SCAN+rVV10 levels of a slab (140 atoms): 145 s on 16 vCPUs (AMD EPYC)."]}